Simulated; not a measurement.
{"formula": "InCrO3", "space_group": "Pnma", "property": "Bader charges", "method": {"name": "r²SCAN+U (U = 1 eV on Cr), with Bader's analysis of the density", "program": "our DFT code", "known_error": "In our tests on over 100 crystals, our DFT code's and VASP's mean charges of an element differed by 0.01 e in the median, and by about 0.3 e at most, in perchlorates, where our DFT code's match a calculation with all the electrons."}, "notes": ["A Bader charge is not an oxidation state: in a salt it's usually smaller, and in an alloy it also counts how the atoms share the space.", "Our own script averages the atoms' charges, and gives any maximum of the density on a bond between two like atoms of a non-metal or metalloid to those atoms.", "The remaining notes are on the crystal's structure and ground state.", "In our tests on oxides, the gap in r²SCAN with a U missed measured ones by 0.5 eV on average, and was about as often too wide as too narrow.", "r²SCAN+U can choose the wrong magnetic order, or give one to a crystal that really has none."], "structure": {"cell": {"a": 5.37, "b": 7.572, "c": 5.172}, "sites": [["In", "4c", 0.0612, 0.25, 0.4794], ["Cr", "4a", 0, 0, 0], ["O", "4c", 0.4415, 0.25, 0.6255], ["O", "8d", 0.1955, 0.5665, 0.6918]], "relaxed_in": "r²SCAN+U (U = 1 eV on Cr)", "starting_structure": "a calculated one from the Materials Project"}, "values": {"mean_charges_e": {"In": 1.97, "Cr": 1.87, "O": -1.28}, "mean_basin_volumes_Å3": {"In": 11.4, "Cr": 7.5, "O": 11.2}}, "ground_state": {"method": "r²SCAN+U", "program": "our DFT code", "energy_above_hull_meV_per_atom": 39, "magnetic_order": "antiferromagnetic"}, "run_times": {"this_property": ["Our DFT code, r²SCAN+U single point with Bader charges (20 atoms, 200 k-points, spin-polarised): 41 s on 16 vCPUs (AMD EPYC)."]}}